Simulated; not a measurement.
{"step": "CH3C(CH)CH2* → CH3C(CH)CH* + H*", "face": "Mo(321)", "about": "Part of a network of reactions for the thermal atomic layer deposition of Mo on itself. The slab was cut from the crystal at rev-vdW-DF2's lattice (a = 3.149 Å), and is 8.2 Å thick, with its lowest 45% of atoms held. It has narrow (110) terraces, between close-packed steps. In rev-vdW-DF2's tests of this slab with Cl, CO and an adatom, a finer k-mesh than the energies' moved an energy of adsorption by up to 0.02 eV (0.9%), a wider cell (where the site was the same) by 0.010 eV (0.5%), and more held layers by 0.007 eV (0.4%), where the percentages are of those energies' mean size.", "method": "Plane-wave PAW DFT in our DFT code. rev-vdW-DF2 made the structures and vibrations, from starts that learned potentials proposed, and r²SCAN+rVV10, optB88-vdW and RPBE are single points on those structures. optB88-vdW is close kin to rev-vdW-DF2, so their agreement shows little, and RPBE has no dispersion, so it binds large fragments too weakly. A star marks what is adsorbed. Each fragment is alone in its cell on a clean face, where a film that grows is crowded and rough. Energies are electronic, with no zero-point energy unless they say so. The slab is Mo66, with its lowest 30 atoms held, in a cell of 1.11 nm² by 25 Å, with a dipole correction. Its k-mesh is 2×2 shifted for structures and 3×3 for energies, which are extrapolated from a Gaussian smearing of 0.2 eV. Each energy had a search for lower electronic states. rev-vdW-DF2's also tested for a magnet, and the other methods have spin only where it found one. Wavenumbers are with the slab held still, so by the reduced mass the stretch of a bond to one of its atoms is too low, by up to about half where that atom is much the lighter. Reactants and products are each at their lowest found, and apart, from runs that aren't among those timed here. Atoms count as bonded within 1.22 times the sum of their covalent radii plus 0.1 Å, and hollows of different stacking aren't told apart.", "search": "The learned potential PET-MAD began 18 scans and 40 guesses with the bonds half made, and refined the lowest, which it also tried at 24 other places. Another learned potential climbed from 32 copies of the lowest tops. DFT tried 2 of the lowest paths, and a lower one may exist. Moves between sites and conformers are taken to be faster than the step. One calculator jumped between all these structures, which is the likely cause of any warning on its trajectory's energy.", "known_errors": ["Against 15 barriers of small molecules on Ru, Rh, Ir and NiAl, derived from measurements (three are those of functionals that match molecular beams, one of them RPBE), the mean absolute error was 0.41 eV (46% of the mean size) in rev-vdW-DF2, 0.50 (55%) in r²SCAN+rVV10, 0.35 (39%) in optB88-vdW and 0.16 (18%) in RPBE. On average rev-vdW-DF2 put the 7 from the gas 0.56 eV (77%) too low, the 5 splittings on the surface 0.29 eV (31%) too low and the 3 recombinations 0.28 eV (22%) too high. In rev-vdW-DF2, 29 differences between them of over 0.2 eV (0.87 on average) were 58% off, and 86% had the right sign. So rev-vdW-DF2 missed our pass mark (0.2 eV and 25%, with differences under 50% off and 85% right in sign). RPBE met it. Trends between faces are barely tested. No measured case had a halogen, a precursor or a large ligand, or was on Mo or a silicide.", "A random 162 steps were searched again on PET-MAD alone, about three times as hard and from another seed. In rev-vdW-DF2 its top was over 0.1 eV lower (about 14% of a typical barrier) in 24, and that much higher in 11. Only 10 of the lower ones were converged saddles that lead to the products, and those were at most 0.5 eV lower.", "As a test of the program alone, VASP made r²SCAN+rVV10 single points on the same structures for 1099 steps of smaller fragments without spin. Its barriers differed from our DFT code's by a mean 0.004 eV (0.6% of their mean size), and by at most 0.03."], "outcome": "The top is a saddle that was converged on DFT's forces, with a negative curvature along its mode. DFT relaxations from its two sides gave the structures before and after it. Those could stop at 0.05 eV/Å, so either may be a shelf and no true minimum.", "top_above_the_reactants_eV": {"rev-vdW-DF2": 0.43, "r²SCAN+rVV10": 0.49, "optB88-vdW": 0.55, "RPBE": 0.8, "range": "0.37 eV, 65% of their mean size (0.12 eV without RPBE)"}, "reaction_energy_eV": {"rev-vdW-DF2": -0.71, "r²SCAN+rVV10": -0.79, "optB88-vdW": -0.65, "RPBE": -0.58, "range": "0.21 eV, 31% of their mean size (0.14 eV without RPBE)", "signs": "agree"}, "rates": {"about": "By transition-state theory, at kT/h over the highest in free energy of the top and the two sides, with no tunnelling, diffusion or count of equivalent paths. Where two fragments meet, a constant is per site, and is to be multiplied by both coverages. The adsorbate's atoms vibrate harmonically on a rigid slab, with imaginary modes and those under 50 cm⁻¹ raised to that, which understates the entropy of what is loosely bound.", "°C": [200, 300, 400], "forward": {"rev-vdW-DF2_zero_point_change_to_the_top_eV": -0.15, "rev-vdW-DF2_prefactor_over_the_top_at_300_°C_per_s": "5.6e+12", "log10_rate_constant_per_s": {"rev-vdW-DF2": [9.7, 10.3, 10.7], "r²SCAN+rVV10": [9.0, 9.7, 10.2], "optB88-vdW": [8.4, 9.2, 9.8], "RPBE": [5.8, 7.1, 8.0], "range": [3.9, 3.2, 2.7], "range_without_RPBE": [1.3, 1.1, 0.9]}}, "backward": {"rev-vdW-DF2_zero_point_change_to_the_top_eV": -0.05, "rev-vdW-DF2_prefactor_over_the_top_at_300_°C_per_s": "3.8e+12", "log10_rate_constant_per_s": {"rev-vdW-DF2": [1.0, 3.0, 4.5], "r²SCAN+rVV10": [-0.6, 1.7, 3.4], "optB88-vdW": [0.3, 2.5, 4.0], "RPBE": [-1.6, 0.9, 2.7], "range": [2.6, 2.1, 1.8], "range_without_RPBE": [1.6, 1.3, 1.1]}}}, "in_rev-vdW-DF2": {"apart": {"CH3C(CH)CH2*": "C to 2 Mo; C to 1 Mo; C to 3 Mo; H to 1 Mo", "CH3C(CH)CH*": "C to 3 Mo (×2); C to 2 Mo", "H*": "H to 2 Mo"}, "along_the_path": {"before": {"eV_against_the_top_on_the_structures_mesh": -0.06, "parting_C4–H5_Å": 1.2, "bonded": "C to 3 Mo (×2); C to 1 Mo; H to 1 Mo"}, "top": {"eV_against_the_top_on_the_structures_mesh": 0.0, "parting_C4–H5_Å": 1.46, "bonded": "C to 3 Mo (×2); C to 1 Mo; H to 2 Mo"}, "after": {"eV_against_the_top_on_the_structures_mesh": -0.9, "parting_C4–H5_Å": 3.14, "bonded": "C to 3 Mo (×2); C to 1 Mo; H to 2 Mo; H to 1 Mo"}}, "at_the_top": {"bonds_to_the_slab_Å": {"C1–Mo(s)": [2.19, 2.28, 2.68], "C3–Mo(s)": [2.25], "C4–Mo(s)": [2.27, 2.31, 2.31], "H5–Mo(s)": [1.89, 2.16]}, "own_bonds_Å": {"C1–C3": 1.44, "C3–C4": 1.45, "C3–C7": 1.5}, "bader_charge_e": -1.35, "bader_charges_e": {"C1": -0.58, "C3": -0.11, "C4": -0.56, "C7": 0.03}, "work_function_eV": {"clean": 4.45, "with_it": 4.09}, "d_band_centre_of_the_bonded_atoms_when_clean_eV": -0.21, "largest_move_of_a_slab_atom_Å": 0.1, "wavenumbers_cm-1": "805i 124 139 176 213 276 356 372 495 525 587 745 775 833 912 970 996 1045 1055 1256 1293 1347 1353 1424 1427 2724 2834 2914 2978 3015", "structure_Å": "C1 0.00 0.00 0.59; H2 0.73 -0.59 1.19; C3 -0.52 1.14 1.29; C4 -1.53 1.91 0.59; H5 -2.63 0.96 0.46; H6 -1.98 2.73 1.22; C7 -0.13 1.48 2.70; H8 0.90 1.15 2.92; H9 -0.20 2.56 2.89; H10 -0.81 0.97 3.41; Mo(s) -0.58 -0.62 -1.43; Mo(s) 0.37 1.89 -0.64; Mo(s) 2.34 -0.03 -0.71; Mo(s) -2.57 1.30 -1.39; Mo(s) -1.60 3.82 -0.71; Mo(s) -4.68 0.45 0.01"}}, "run_times": ["a search for a fragment's poses with the learned potential PET-MAD (76 atoms): 450 s on 16 vCPUs (Intel Xeon).", "a search for a step's saddles with the learned potential PET-MAD (76 atoms): 317 s on 16 vCPUs (AMD EPYC).", "rev-vdW-DF2 search for a saddle and its ends in our DFT code, with the learned potential PET-MAD choosing the steps (76 atoms): 545 s on 16 vCPUs (AMD EPYC).", "rev-vdW-DF2 relaxation of a slab in our DFT code (66 atoms): 29 s on 16 vCPUs (AMD EPYC).", "rev-vdW-DF2 single point on a slab in our DFT code, with a search for lower electronic states, 3 runs (66 to 76 atoms): 16 to 301 s each on 16 vCPUs (AMD EPYC).", "r²SCAN+rVV10 single point on a slab in our DFT code, with a search for lower electronic states, 2 runs (66 to 76 atoms): 117 to 555 s each on 16 vCPUs (AMD EPYC, Intel Xeon).", "optB88-vdW single point on a slab in our DFT code, with a search for lower electronic states, 2 runs (66 to 76 atoms): 36 to 72 s each on 16 vCPUs (AMD EPYC, Intel Xeon).", "RPBE single point on a slab in our DFT code, with a search for lower electronic states, 2 runs (66 to 76 atoms): 34 to 43 s each on 16 vCPUs (AMD EPYC).", "searches for saddles and their ends with a learned potential, and not DFT (76 atoms): 16 s on one shared H100.", "rev-vdW-DF2 force constants of an adsorbate by finite differences in our DFT code, 2 runs (76 atoms): 513 to 519 s each on 16 vCPUs (AMD EPYC)."]}